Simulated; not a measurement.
{"formula": "Y2V4Si3C3", "space_group": "C2/c", "property": "electric field gradients and quadrupole couplings", "method": {"name": "r²SCAN", "program": "dft", "known_error": "In our tests on 74 crystals, none a known magnet or with a U, 83 quadrupole couplings lay typically 10% from the measured ones, but small ones can be far off, and in four salts with nearly degenerate d orbitals Fe's Mössbauer splittings were mostly 1.6 to 3 times too large."}, "notes": ["The gradients are for atoms at rest. Vzz is the tensor's principal value of largest size. A coupling is the size of eQVzz/h, for the isotope's tabulated quadrupole moment Q (Stone, IAEA, INDC(NDS)-0833, 2021). A site's number counts its element's sites in the structure's order.", "The gradients are those of the magnetic state, whose order, uneven filling of the orbitals or slight distortion can give a site a gradient or an asymmetry that the structure's symmetry forbids. Where it makes a site's atoms differ, the largest is given. An NQR line leaves out the hyperfine field of that order, which would split it."], "caution": "Some of these results are doubtful; see the notes after them.", "structure": {"cell": {"a": 9.227, "b": 5.307, "c": 13.355, "beta": 103.72}, "sites": [["Y", "8f", 0.0379, 0.0796, 0.8791], ["V", "8f", 0.1111, 0.4046, 0.0783], ["V", "8f", 0.2284, 0.424, 0.4216], ["Si", "4e", 0, 0.4234, 0.25], ["Si", "8f", 0.2478, 0.161, 0.2515], ["C", "4c", 0.25, 0.25, 0], ["C", "8f", 0.0897, 0.2691, 0.5]], "relaxed_in": "r²SCAN", "starting_structure": "a calculated one from the Open Quantum Materials Database"}, "values": {"sites": {"Y": {"Vzz_1e21_V_per_m2": -2.18, "asymmetry": 0.8}, "V1": {"Vzz_1e21_V_per_m2": -2.41, "asymmetry": 0.72, "Vzz_axis": "towards a neighbouring C", "isotope": "51V", "quadrupole_coupling_size_MHz": 3.03, "highest_NQR_line_MHz": 0.614}, "V2": {"Vzz_1e21_V_per_m2": -2.32, "asymmetry": 0.76, "Vzz_axis": "towards a neighbouring C", "isotope": "51V", "quadrupole_coupling_size_MHz": 2.92, "highest_NQR_line_MHz": 0.588}, "Si1": {"Vzz_1e21_V_per_m2": -4.93, "asymmetry": 0.47}, "Si2": {"Vzz_1e21_V_per_m2": -5.18, "asymmetry": 0.32}, "C1": {"Vzz_1e21_V_per_m2": 1.15, "asymmetry": 0.52}, "C2": {"Vzz_1e21_V_per_m2": -0.52, "asymmetry": 0.88}}}, "ground_state": {"method": "r²SCAN", "program": "dft", "energy_above_hull_meV_per_atom": 103, "magnetic_order": "ferromagnetic", "kind_of_order_is_decided_in_this_method": false}, "notes_on_the_results": {"notes": ["By Löwdin's projections, V1's d orbitals hold 3.88 electrons, and dxy + dx²−y² − (dxz + dyz)/2 − dz² is −0.13, with z along the axis of Vzz; V2's d orbitals hold 3.88 electrons, and dxy + dx²−y² − (dxz + dyz)/2 − dz² is −0.13, with z along the axis of Vzz. These counts move charge from anions to cations, so they compare only between sites with like neighbours, and to about 0.03 electron. A positive imbalance makes Vzz more positive, but uneven p orbitals, which aren't counted, often outweigh it.", "At Y, Si1, Si2, C1 and C2, a coarser mesh of k-points may change the gradient by up to a quarter, or by 0.04 × 10²¹ V/m² where it is small.", "Where the asymmetry is near 1, Vzz's sign and axis say little.", "The remaining notes are on the crystal's structure and ground state.", "The magnetic order is undecided, since the lowest states are too close to rank with confidence. DFT often gives a metal weak moments that the real one lacks, so this one's may not be real."]}, "run_times": {"this_property": ["r²SCAN single point with electric field gradients, 2 runs (24 atoms, spin-polarised): 2.8 min (288 k-points) and 6.8 min (576 k-points) on 16 vCPUs (Intel Xeon).", "r²SCAN single point (24 atoms, 288 k-points, spin-polarised): 3.0 min on 16 vCPUs (Intel Xeon).", "Together these used 3.3 vCPU-hours."]}}